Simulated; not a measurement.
{"formula": "AgIn3Sn2", "space_group": "Cmmm", "property": "relaxed structure and formation energy", "method": {"name": "r²SCAN", "program": "dft", "known_error": "On alloys and other crystals with few anions or none in our tests, it missed measured formation enthalpies by 0.05 eV per atom and volumes by 1.5% on average. Its competing phases and elements may have used any of our builds. Put on one zero, their energies agreed within 0.13 meV per atom in nine of ten, but about one magnetic run in fifty ended in another state."}, "notes": ["A learned potential took the relaxation's first steps, and DFT finished it. No distortion of lower symmetry was looked for, except any that an order of spins or orbitals brings, so the crystal may be unstable against one.", "The values with spin–orbit coupling rest on a further run, with no atom moved. All the others leave it out.", "The hull is built from a list of measured and predicted phases of these elements, in the same method. Most of those were relaxed by a learned potential and then loosely by DFT, which in a few left the potential's cell as it was.", "In our tests the cohesive energies of 22 transition metals missed by 0.4 eV per atom on average, and a compound carries its elements' errors in proportion.", "The states at the Fermi level are averaged over about 0.1 eV.", "A label such as In1 counts that element's sites, in the structure's order.", "The formation energy is relative to fcc Ag, tetragonal In and grey Sn.", "Our list of phases has no other structure of this formula, so none was compared.", "r²SCAN puts grey tin, the reference for Sn, about 0.1 eV per atom too far below white tin, the metal (against the real difference in Mehl et al., arXiv:2010.07168). So a metal's formation energy can be about 0.1 eV too high for each Sn atom, as our fit to measured intermetallics also finds, with a wide scatter. That changes its energy above the hull only where elemental Sn is a competing phase."], "structure": {"cell": {"a": 5.319, "b": 17.003, "c": 3.36}, "sites": [["Ag", "2a", 0, 0, 0], ["In", "2c", 0.5, 0, 0.5], ["In", "4i", 0, 0.3138, 0], ["Sn", "4j", 0, 0.1406, 0.5]], "relaxed_in": "r²SCAN", "before_relaxation": {"source": "a calculated one from the Alexandria database", "space_group": "Cmmm", "cell": {"a": 5.397, "b": 17.134, "c": 3.36}, "sites": [["Ag", "2a", 0, 0, 0], ["In", "2c", 0.5, 0, 0.5], ["In", "4i", 0, 0.3168, 0], ["Sn", "4j", 0, 0.1417, 0.5]]}}, "values": {"formation_energy_eV_per_atom": 0.102, "energy_above_hull_meV_per_atom": 135, "cohesive_energy_eV_per_atom": 2.66, "band_gap_eV": 0.0, "states_at_fermi_level_per_eV_per_atom": 0.41, "unenhanced_sommerfeld_coefficient_mJ_per_K2_per_mol_of_atoms": 0.97, "density_g_per_cm3": 7.54, "volume_Å3_per_atom": 25.32, "magnetic_order": "none", "formation_energy_with_spin_orbit_eV_per_atom": 0.105, "band_gap_with_spin_orbit_eV": 0.0, "states_at_fermi_level_with_spin_orbit_per_eV_per_atom": 0.42, "dimensions_of_bonding": 3, "is_polar": false, "nearest_neighbours_Å": {"Ag–Sn": 2.92, "Ag–In": 3.15, "In–Sn": 3.24}, "neighbours": {"Ag": "4 Sn at 2.92 Å, 4 In at 3.15 Å and 2 Ag at 3.36 Å", "In1": "4 Ag at 3.15 Å, 6 In (2 at 3.36 and 4 at 3.58 Å) and 4 Sn at 3.58 Å", "In2": "6 Sn (4 at 3.24 and 2 at 3.39 Å) and 6 In (2 at 3.36, 2 at 3.43 and 2 at 3.58 Å) [anticuboctahedron]", "Sn": "2 Ag at 2.92 Å (70° apart), 8 In (4 at 3.24, 2 at 3.39 and 2 at 3.58 Å) and 2 Sn at 3.36 Å [anticuboctahedron]"}, "lowest_mixture_of_other_formulas": [{"formula": "AgIn2", "space_group": "Fm-3m", "share_of_atoms": 0.5, "formation_energy_eV_per_atom": -0.066, "structure_is_by_analogy": true}, {"formula": "Sn", "share_of_atoms": 0.333}, {"formula": "In", "share_of_atoms": 0.167}], "energy_above_that_mixture_meV_per_atom": 135}, "notes_on_the_results": {"notes": ["The AgIn₂ in the mixture lies 19 meV per atom below a measured form, which is in space group I4/mcm (COD 1509415).", "No moments survive from a start with parallel spins."]}, "run_times": {"relaxation_and_ground_state": ["The learned potential PET-MAD, first guess at the structure, which DFT may not use (6 atoms): 11 s on 4 vCPUs (AMD EPYC).", "r²SCAN single point, 3 runs (6 atoms): from 8 s (216 k-points, light settings) to 12 s (216 k-points, spin-polarised, light settings) on 4 vCPUs (AMD EPYC), summing to 30 s.", "r²SCAN relaxation (6 atoms, 288 k-points, 9 steps): 36 s on 4 vCPUs (AMD EPYC).", "r²SCAN relaxation (6 atoms, 540 k-points, 11 steps): 29 s on 16 vCPUs (AMD EPYC).", "r²SCAN single point with band energies (6 atoms, 336 k-points, bands at 254 k-points): 7 s on 16 vCPUs (AMD EPYC).", "r²SCAN single point with density of states (6 atoms, 140 k-points, 1,120-point k-mesh for the density of states): 20 s on 4 vCPUs (AMD EPYC).", "r²SCAN+SOC single point with density of states (6 atoms, 140 k-points, 1,120-point k-mesh for the density of states): 22 s on 16 vCPUs (AMD EPYC).", "Together these used 22 vCPU-minutes."]}}